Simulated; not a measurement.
{"formula": "LiCl", "space_group": "Fm-3m", "property": "the optical frequencies, with the atoms that move in each", "method": {"name": "lattice dynamics at Γ, starting from the crystal as relaxed in r²SCAN", "program": "our DFT code", "run_in": "r²SCAN", "as_run": ["Our DFT code calculated the vibrations at Γ by perturbation theory in r²SCAN, for the relaxed crystal."], "in_general": "The harmonic frequencies at the zone centre of the primitive cell are calculated in the ground state's own method and magnetic order, for a metal or an insulator. They leave out the longitudinal shift, anharmonicity and the rest of the zone, so they can't show that a crystal is stable. Against 15 or more crystals' measurements, r²SCAN's and HSE06's highest frequency was typically 2 or 3% off, more if soft. Our DFT code gives the force constants, or VASP the forces on displaced atoms, from which our own scripts take them. The scripts impose the crystal's symmetry and the acoustic sum rule, and find the modes."}, "notes": ["Our DFT code calculated the vibrations at Γ by perturbation theory in r²SCAN, for the relaxed crystal."], "structure": {"cell": {"a": 5.113}, "sites": [["Li", "4a", 0, 0, 0], ["Cl", "4b", 0.5, 0.5, 0.5]], "relaxed_in": "r²SCAN", "starting_structure": "a measured one from the Crystallography Open Database"}, "values": {"lowest_optical_vibration_at_Γ_in_cm⁻¹": 192, "highest_vibration_at_Γ_without_the_longitudinal_shift_in_cm⁻¹": 192}, "notes_on_the_results": {"notes": ["Optical vibrations at Γ in cm⁻¹: 192 (×3). Its kinetic energy is 84% Li and 16% Cl. In a polar crystal these are the transverse frequencies.", "Each element's frequency in cm⁻¹, if one of its atoms moved in every primitive cell, all in step, with the other atoms held, as a root mean square over sites and directions: Li 176 and Cl 78. That leaves out the forces between an atom and its own copies, the nearest 3.6 Å away, so an atom that moved alone could be far faster. The root mean square of all the frequencies at Γ, with the three acoustic ones as zero, is 136 cm⁻¹."]}, "run_times": {"this_calculation": ["Our DFT code, r²SCAN DFPT Γ-point phonons with their ground state (2 atoms, 7×7×7 k-mesh): 9 s on 4 vCPUs (Intel Xeon)."]}}